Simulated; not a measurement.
{"formula": "ZrGe", "space_group": "Pnma", "property": "core-level binding energy in X-ray photoemission", "of": {"line": "Ge 3d5/2"}, "method": {"name": "HSE06 without the valence electrons' spin–orbit coupling, with a core electron lifted to the Fermi level on one atom in a supercell of 32 atoms, and the valence electrons relaxed (ΔSCF)", "program": "dft", "known_error": "In our tests without moments, this calculation in HSE06 put 15 measured lines of elements past Ti too low by 0.4 to 2.8 eV, so only differences between one element's crystals should be set against measurements."}, "notes": ["The energies are the calculation's own, with no measured line to set their scale. In the supercell, the DFT code's search for a lower state of the electrons was off. Satellites, vibrations and surfaces are left out."], "structure": {"cell": {"a": 7.103, "b": 3.916, "c": 5.408}, "sites": [["Zr", "4c", 0.1773, 0.25, 0.1314], ["Ge", "4c", 0.0476, 0.25, 0.6531]], "relaxed_in": "r²SCAN", "starting_structure": "a calculated one from the Materials Project"}, "values": {"binding_energy_from_the_fermi_level_eV": 28.93, "counted_from": "the Fermi level"}, "ground_state": {"method": "r²SCAN", "program": "dft", "energy_above_hull_meV_per_atom": 0, "magnetic_order": "none"}, "notes_on_the_results": {"notes": ["The same calculation in plain r²SCAN gives 29.71 eV. Part of that difference is the core's own, and alike in all of the element's crystals."]}, "run_times": {"this_property": ["HSE06 single point (8 atoms, 180 k-points): 98 s on 16 vCPUs (AMD EPYC).", "HSE06 ΔSCF core-level binding energy from a ground state and a spin-polarised core-hole run (32 atoms, 45 k-points): 25 min on 32 vCPUs (AMD EPYC).", "r²SCAN single point (8 atoms, 180 k-points): 8 s on 4 vCPUs (AMD EPYC).", "r²SCAN ΔSCF core-level binding energy from a ground state and a spin-polarised core-hole run (32 atoms, 45 k-points): 81 s on 16 vCPUs (AMD EPYC).", "Together these used 14 vCPU-hours."]}}